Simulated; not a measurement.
{"formula": "Na3Tm2ScTe6", "space_group": "C2/m", "property": "refractive index and optical absorption", "method": {"name": "r²SCAN+rVV10 by independent particles, moved to HSE06's gap, without excitons, local fields, phonons or spin–orbit coupling", "program": "our DFT code", "known_error": "We have no test with 4f electrons held in the core, and in our tests on 54 other crystals with direct gaps over 1.2 eV, it missed the refractive index measured below the gap by 3% on average."}, "notes": ["If p, d or f levels of Te form a band edge, spin–orbit coupling mixes them, which can brighten a weak or forbidden transition, though not one that parity forbids, and can shrink the spread between polarisations. The 4f electrons of Tm are held in the core, so every transition from or to them is missing, and the real crystal can absorb light below these onsets.", "The onsets share the error of HSE06's gap. In our tests on six semiconductors with 4f electrons in the core, HSE06's gap was narrower than the measured one, mostly an edge of absorption, by 0.35 eV on average and by up to 0.6.", "The remaining notes are on the crystal's structure and ground state.", "Tm is calculated as trivalent, with its 4f electrons held in the core, so their moment and levels are left out. Its PAW file is pslibrary's, regenerated with an added f projector that was set by agreement with VASP.", "Tm's empty 4f level may really lie below the conduction band, and narrow the gap.", "The gap in r²SCAN+rVV10 is typically 20 to 30% too narrow, by our tests.", "With spin–orbit coupling a gap in r²SCAN+rVV10 is usually too narrow, so it needn't be nearer the real one than the gap without.", "The ground state's values with spin–orbit coupling are our DFT code's without it, plus the changes that VASP finds in r²SCAN, since our DFT code can't add it with our PAW files that hold 4f electrons in the core."], "caution": "Some of these results are doubtful; see the notes after them.", "structure": {"cell": {"a": 7.446, "b": 12.897, "c": 7.817, "beta": 108.52}, "sites": [["Na", "2a", 0, 0, 0], ["Na", "4g", 0, 0.3306, 0], ["Tm", "4h", 0, 0.1663, 0.5], ["Sc", "2d", 0, 0.5, 0.5], ["Te", "4i", 0.2512, 0, 0.7292], ["Te", "8j", 0.239, 0.3372, 0.729]], "relaxed_in": "r²SCAN+rVV10", "starting_structure": "a calculated one from the Alexandria database"}, "values": {"refractive_index_at_long_wavelengths": 2.63, "electronic_permittivity": 6.92, "refractive_index_at_589_nm": 2.98, "refractive_index_at_589_nm_by_polarisation": {"perpendicular to the ab plane": 2.72, "along b": 3.1, "along a": 3.11}, "birefringence_at_long_wavelengths": 0.198, "birefringence_at_589_nm": 0.381, "abbe_number": null, "onset_of_direct_absorption_at_1_per_μm_eV": 2.48, "onset_above_band_gap_eV": 0.81, "onset_of_direct_absorption_at_10_per_μm_eV": 2.62, "direct_absorption_at_589_nm_per_μm": 0, "efficiency_of_an_ideal_solar_cell_0.5_μm_thick_by_direct_absorption_percent": 8.1}, "ground_state": {"method": "r²SCAN+rVV10", "program": "our DFT code", "energy_above_hull_meV_per_atom": 3, "magnetic_order_without_4f_moments": "none"}, "notes_on_the_results": {"notes": ["Every transition is moved up by 0.56 eV, which makes the least direct gap 2.43 eV, as in HSE06. The band gap in HSE06 is 1.67 eV, and without phonons nothing is absorbed between the two.", "The transition across r²SCAN+rVV10's least direct gap, at Γ, is weak: its Kane energy 2|p|²/m is 0.38 eV, as a mean over polarisations. That is summed over the 2 transitions within about 0.03 eV of the lowest. The first transition at that point whose mean Kane energy is 1 eV or more lies 0.08 eV higher.", "Some polarisation reaches 1 per μm at 2.46 eV, and at 2.68 eV all of them do, a spread of 0.22 eV. The first polarisation lies along b and the last perpendicular to the ab plane, 90° apart.", "Up to 9 eV, the mean ε₂, smoothed by 0.1 eV, has peaks of 9.5 at 3.2 eV and 8.8 at 5.4 eV.", "The mean index rises by 0.6265 from 656 to 486 nm, for an Abbe number of 3.2, which doesn't count, since the crystal absorbs at or near those wavelengths.", "Sunlight (AM1.5G) offers 23.4 mA/cm² above the band gap of 1.67 eV, of which a film 500 nm thick on a mirror, with no reflection at its front, absorbs 6.6 by direct transitions. With only the radiative loss of a perfect absorber with that gap, a film's efficiency would be 8.1%. With so indirect a gap a real film also absorbs with a phonon's help, as silicon does, and could be far more efficient.", "Spin–orbit coupling, which is left out, narrows the least direct gap by an estimated 0.30 eV, and may move the onsets by as much. A solar cell's efficiency could be far from this one.", "The remaining notes are on the crystal's structure and ground state.", "The ground state's band edges weren't searched for again with spin–orbit coupling, so its gap with that may be too wide."]}, "run_times": {"this_property": ["Our DFT code, HSE06 single point with band energies (12 atoms, 45 k-points, bands at 7 k-points): 5.7 min on 16 vCPUs (Intel Xeon).", "Our DFT code, r²SCAN+rVV10 single point with independent-particle optics (12 atoms, 60 k-points, 30-point k-mesh for the optics, 156 bands, k·p interpolation between the k-points): 2.9 min on 4 vCPUs (Intel Xeon).", "Our DFT code, r²SCAN+rVV10 single point with independent-particle optics (12 atoms, 60 k-points, 1 k-point for the optics, 38 empty bands): 64 s on 4 vCPUs (Intel Xeon).", "Together these used 1.8 vCPU-hours."]}}